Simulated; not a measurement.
{"formula": "Ti3PdZn6", "space_group": "P2_1/m", "property": "Bader charges", "method": {"name": "r²SCAN, with Bader's analysis of the density", "program": "our DFT code", "known_error": "In our tests on over 100 crystals, our DFT code's and VASP's mean charges of an element differed by 0.01 e in the median, and by about 0.3 e at most, in perchlorates, where our DFT code's match a calculation with all the electrons."}, "notes": ["Sites are numbered by element in the order of the structure's list, and are given only where an element's atoms differ by 0.05 e or more.", "A Bader charge is not an oxidation state: in a salt it's usually smaller, and in an alloy it also counts how the atoms share the space.", "Our own script averages the atoms' charges, and gives any maximum of the density on a bond between two like atoms of a non-metal or metalloid to those atoms.", "Electrons between the atoms, as in an electride, count as an atom's unless the density has a maximum there.", "The remaining notes are on the crystal's structure and ground state.", "r²SCAN can give a metal moments that are too large, or that the real one lacks, and can choose the wrong order."], "caution": "The crystal's structure or ground state is in some doubt; see the notes after the results.", "structure": {"cell": {"a": 7.529, "b": 4.36, "c": 9.666, "beta": 110.82}, "sites": [["Ti", "2e", 0.0864, 0.25, 0.2299], ["Ti", "2e", 0.2892, 0.25, 0.0272], ["Ti", "2e", 0.6865, 0.25, 0.6385], ["Pd", "2e", 0.8848, 0.25, 0.438], ["Zn", "2e", 0.0963, 0.25, 0.7203], ["Zn", "2e", 0.288, 0.25, 0.5304], ["Zn", "2e", 0.4888, 0.25, 0.8329], ["Zn", "2e", 0.5046, 0.25, 0.3254], ["Zn", "2e", 0.6943, 0.25, 0.1401], ["Zn", "2e", 0.8988, 0.25, 0.9334]], "relaxed_in": "r²SCAN", "starting_structure": "a calculated one from the Alexandria database"}, "values": {"mean_charges_e": {"Ti": 1.08, "Pd": -0.69, "Zn": -0.42}, "charges_of_unlike_sites_e": {"Ti1": 1.0, "Ti2": 1.18, "Ti3": 1.06, "Zn1": -0.21, "Zn2": -0.26, "Zn3": -0.35, "Zn4": -0.48, "Zn5": -0.4, "Zn6": -0.85}, "mean_basin_volumes_Å3": {"Ti": 12.0, "Pd": 17.8, "Zn": 15.8}}, "ground_state": {"method": "r²SCAN", "program": "our DFT code", "energy_above_hull_meV_per_atom": 105, "magnetic_order": "antiferromagnetic", "kind_of_order_is_decided_in_this_method": false}, "notes_on_the_results": {"notes": ["The remaining notes are on the crystal's structure and ground state.", "The magnetic order is undecided, since the lowest states are too close to rank with confidence."]}, "run_times": {"this_property": ["Our DFT code, r²SCAN single point with Bader charges (40 atoms, 160 k-points, spin-polarised): 13 min on 16 vCPUs (Intel Xeon)."]}}